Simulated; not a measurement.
{"formula": "RbPbIO6", "space_group": "P6_322", "property": "orbital make-up of the electronic states", "method": {"name": "r²SCAN, with Löwdin's projections of the states", "program": "our DFT code", "known_error": "In our tests on 61 crystals, our DFT code and VASP agreed within 0.05 eV on a centre and 1 point on a share nine times in ten, but another choice of orbitals often changes a share by 10 to 60% of itself, and typically moves a centre by 0.1 eV, or by 0.3 for an early metal's d and 0.7 for a metal's p."}, "notes": ["Our DFT code projects the states on free atoms' orbitals, made orthogonal by Löwdin's method, and our own script averages over energy, so counts and shares are approximate.", "A shell's centre is the mean energy of the middle 80% of its filled states, over all its element's atoms, and its marks are the means around their 10% and 90% points. Its count includes its share of the bonds, so a formally empty shell has one too.", "What a shell has below the lowest energy that is counted, as in the 2s bands of N, O and F, is left out, so its count can be short.", "Energies are from the valence-band top, and states are counted down to −12 eV, or −17 for Rb 4p and Pb 6s. A shell may have gaps between its marks, so its centre is a mean and needn't be a level. Weight in a distant band can pull a mark far out, and the centre too.", "The shares of the highest filled and the lowest empty state are means over any states that are degenerate with them. Those within 0.3 eV can differ, since a flatter band nearby can outweigh that state.", "The rest of the states lies in shells that aren't named, such as most elements' outer s, or in no orbital, as between the atoms. Most metals' empty p shells aren't projected on, so their neighbours' counts and shares take in part of that weight.", "These states are calculated without spin–orbit coupling, which would split I 5p, Pb 6p and Rb 4p.", "The remaining notes are on the crystal's structure and ground state.", "The gap in r²SCAN is typically 20 to 30% too narrow, by our tests."], "structure": {"cell": {"a": 5.469, "c": 12.496}, "sites": [["Rb", "2a", 0, 0, 0], ["Pb", "2c", "1/3", "2/3", 0.25], ["I", "2d", "1/3", "2/3", 0.75], ["O", "12i", 0.039, 0.3994, 0.8387]], "relaxed_in": "r²SCAN", "starting_structure": "a calculated one from the Materials Project"}, "values": {"filled_shells": {"Rb 4p": {"electrons_per_atom": 6.0, "centre_eV": -7.82, "lower_mark_eV": -7.9, "upper_mark_eV": -7.5}, "Pb 6s": {"electrons_per_atom": 1.0, "centre_eV": -6.85, "lower_mark_eV": -9.7, "upper_mark_eV": -5.8}, "Pb 6p": {"electrons_per_atom": 0.9, "centre_eV": -3.44, "lower_mark_eV": -6.6, "upper_mark_eV": -1.7}, "I 5p": {"electrons_per_atom": 1.5, "centre_eV": -5.51, "lower_mark_eV": -6.1, "upper_mark_eV": -5.1}, "O 2p": {"electrons_per_atom": 4.9, "centre_eV": -1.96, "lower_mark_eV": -5.8, "upper_mark_eV": -0.2}}, "shares_within_0.3_eV_of_the_valence_band_top_percent": {"O 2p": 98, "the rest": 2}, "shares_within_0.3_eV_of_the_conduction_band_bottom_percent": {"O 2p": 44, "Pb 6s": 24, "the rest": 31}, "shares_of_the_highest_filled_state_percent": {"O 2p": 98, "the rest": 2}, "shares_of_the_lowest_empty_state_percent": {"O 2p": 41, "Pb 6s": 22, "the rest": 36}}, "ground_state": {"method": "r²SCAN", "program": "our DFT code", "energy_above_hull_meV_per_atom": 33, "magnetic_order": "none"}, "notes_on_the_results": {"notes": ["The highest energy at which Rb 4p holds most of the states is −7.70 eV, and the next band begins 0.70 eV above that."]}, "run_times": {"this_property": ["Our DFT code, r²SCAN single point with density of states (18 atoms, 108 k-points, 720-point k-mesh for the density of states): 28 s on 16 vCPUs (AMD EPYC)."]}}